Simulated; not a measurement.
{"formula": "YCoSn", "space_group": "Pnma", "property": "plasma frequency and Fermi velocity", "method": {"name": "r²SCAN", "program": "The DFT code and BoltzTraP2 26.3.1", "known_error": "In our tests on 28 metals, its plasma frequencies missed the measured ones by 13% in the median and were mostly too high, most of all in the magnets Fe and FeSn, at 1.7 and 2.6 times the measured."}, "notes": ["BoltzTraP2 interpolated the bands from 615 irreducible k-points. The sums over the Fermi surface are at 300 K, without spin–orbit coupling. The plasma frequency is Drude's, unscreened. All electrons are taken to have one mean free path λ, which isn't calculated. Correlations that make electrons heavier are left out.", "These are the figures of the magnetic order that is given, and can change much with that order.", "The remaining notes are on the crystal's structure and ground state.", "r²SCAN puts the magnetic metals Cr, Fe and Co too low in energy beside many of their compounds, so one that has been made can seem unstable, most of all where that element is among its competing phases.", "A non-collinear magnetic order, of which none was calculated, may be lower.", "r²SCAN can give a metal moments that are too large, or that the real one lacks, and can choose the wrong order."], "structure": {"cell": {"a": 7.365, "b": 4.586, "c": 7.486}, "sites": [["Y", "4c", 0.0227, 0.25, 0.2116], ["Co", "4c", 0.3421, 0.25, 0.9329], ["Sn", "4c", 0.2082, 0.25, 0.602]], "relaxed_in": "r²SCAN", "starting_structure": "a calculated one from the Materials Project"}, "values": {"plasma_frequency_eV": 1.49, "rms_fermi_velocity_1e5_m_per_s": 1.86, "resistivity_times_mean_free_path_1e-16_ohm_m2": 45.8, "lowest_plasma_frequency_eV": 1.32, "highest_plasma_frequency_eV": 1.61, "resistivity_times_mean_free_path_along_best_axis_1e-16_ohm_m2": 42.2, "resistivity_times_mean_free_path_along_worst_axis_1e-16_ohm_m2": 51.9}, "ground_state": {"method": "r²SCAN", "program": "dft", "energy_above_hull_meV_per_atom": 66, "magnetic_order": "antiferromagnetic"}, "notes_on_the_results": {"notes": ["The plasma frequency is 1.61 eV along b, 1.52 along c and 1.32 along a, with a root mean square of 1.49. On their own k-mesh, these sums have 0.52 states per eV and atom at the Fermi level.", "The resistivity times λ is 42.2 × 10⁻¹⁶ Ω m² along b, 44.2 along c and 51.9 along a, with a harmonic mean of 45.8."]}, "run_times": {"this_property": ["r²SCAN single point with band energies, 5 runs (12 atoms, 350 k-points, spin-polarised): from 46 s (bands at 320 k-points) to 59 s (bands at 237 k-points) on 16 vCPUs (AMD EPYC), summing to 4.3 min.", "BoltzTraP2, band interpolation and Boltzmann transport, 3 runs (12 atoms, 14 bands): from 3 s (91 irreducible k-points) to 4 s (615 irreducible k-points) on 4 vCPUs (Intel Xeon), summing to 10 s.", "Together these used 70 vCPU-minutes."]}}